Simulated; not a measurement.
{"formula": "CuPO3", "space_group": "C2/m", "property": "spin–orbit splittings at the band edges", "method": {"name": "r²SCAN with spin–orbit coupling", "program": "dft", "known_error": "In our tests on 11 semiconductors with no atom heavier than tellurium, r²SCAN's split-off energies were typically 5% under the measured ones (in Carrier and Wei, arXiv:cond-mat/0403409), while its gaps are usually too narrow, and its spin splittings have had only one test against measurement (Sakano et al., arXiv:1205.3005)."}, "notes": ["The bands, and so the gap, were made self-consistent with spin–orbit coupling, with no atom moved.", "The crystal has an inversion, which with time reversal keeps every level twofold, so no band's spins are split.", "Coordinates of k are in the reciprocal axes of the conventional cell.", "The remaining notes are on the crystal's structure and ground state.", "r²SCAN binds monovalent Cu in oxides too weakly against divalent Cu and the metal, by about 0.1 eV for each Cu atom in our test against measurement. So it makes Cu₂O unstable against CuO and Cu, though the real one is stable.", "r²SCAN puts Cu's and Ag's filled d levels too high, so such a compound's gap is typically 0.8 to 1.5 eV too narrow, and can close."], "caution": "The crystal's structure or ground state is in some doubt; see the notes after the results.", "structure": {"cell": {"a": 5.436, "b": 8.883, "c": 5.758, "beta": 84.55}, "sites": [["Cu", "4g", 0, 0.1474, 0], ["P", "4i", 0.3769, 0, 0.6808], ["O", "4i", 0.3286, 0, 0.4039], ["O", "8j", 0.201, 0.3552, 0.2009]], "relaxed_in": "r²SCAN", "starting_structure": "a calculated one from the Open Quantum Materials Database"}, "values": {"r²SCAN_gap_without_the_coupling_eV": 1.7, "r²SCAN_gap_with_the_coupling_eV": 1.69, "valence_top_at": "near k = (0.25, 1, 0.5)", "conduction_bottom_at": "Γ", "valence_spin_splitting_meV": 0, "valence_spin_splitting_coefficient_α_eV_Å": 0, "conduction_spin_splitting_meV": 0, "conduction_spin_splitting_coefficient_α_eV_Å": 0}, "ground_state": {"method": "r²SCAN", "program": "dft", "energy_above_hull_meV_per_atom": 154, "magnetic_order": "none"}, "notes_on_the_results": {"notes": ["Without the coupling, neither edge is a threefold level that lies clear of the other bands, so no split-off energy is given.", "The remaining notes are on the crystal's structure and ground state.", "The crystal's relaxation moved far from the starting structure.", "Another structure of this formula, one from the Materials Project in space group R-3, lies 81 meV per atom below the crystal."]}, "run_times": {"this_property": ["r²SCAN+SOC single point with band energies (10 atoms, 63 k-points, with a search for the band edges over many further k-points): 31 s on 16 vCPUs (Intel Xeon)."]}}